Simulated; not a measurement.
{"formula": "ScRu2Ga", "space_group": "P4/mmm", "property": "plasma frequency and Fermi velocity", "method": {"name": "r²SCAN", "program": "The DFT code and BoltzTraP2 26.3.1", "known_error": "In our tests on 28 metals, its plasma frequencies missed the measured ones by 13% in the median and were mostly too high, most of all in the magnets Fe and FeSn, at 1.7 and 2.6 times the measured."}, "notes": ["BoltzTraP2 interpolated the bands from 315 irreducible k-points. The sums over the Fermi surface are at 300 K, without spin–orbit coupling. The plasma frequency is Drude's, unscreened. All electrons are taken to have one mean free path λ, which isn't calculated. Correlations that make electrons heavier are left out.", "These are the figures of the magnetic order that is given, and can change much with that order."], "caution": "The crystal's structure or ground state is in some doubt; see the notes after the results.", "values": {"plasma_frequency_eV": 5.66, "rms_fermi_velocity_1e5_m_per_s": 4.8, "resistivity_times_mean_free_path_1e-16_ohm_m2": 8.13, "lowest_plasma_frequency_eV": 5.61, "highest_plasma_frequency_eV": 5.75, "resistivity_times_mean_free_path_along_best_axis_1e-16_ohm_m2": 8.07, "resistivity_times_mean_free_path_along_worst_axis_1e-16_ohm_m2": 8.23, "spin_polarisation_of_current_percent": 1}, "structure": {"cell": {"a": 4.31, "c": 3.173}, "sites": [["Sc", "1a", 0, 0, 0], ["Ru", "2e", 0, 0.5, 0.5], ["Ga", "1c", 0.5, 0.5, 0]], "relaxed_in": "r²SCAN", "starting_structure": "a calculated one from the Open Quantum Materials Database"}, "ground_state": {"method": "r²SCAN", "program": "dft", "energy_above_hull_meV_per_atom": 0, "magnetic_order": "ferromagnetic", "kind_of_order_is_decided_in_this_method": false}, "notes_on_the_results": {"notes": ["The plasma frequency is 5.61 eV in the ab plane and 5.75 along c, with a root mean square of 5.66.", "The resistivity times λ is 8.07 × 10⁻¹⁶ Ω m² in the ab plane and 8.23 along c, with a harmonic mean of 8.13.", "The mean plasma frequency is 4.02 eV for the majority spin and 3.98 eV for the minority spin, which add in squares. In these sums the two spins have 0.30 and 0.49 states per eV and atom, with root-mean-square velocities of 5.55 and 4.27 × 10⁵ m/s. With one relaxation time, the current's spin polarisation is 1%, in favour of the majority spin.", "The remaining notes are on the crystal's structure and ground state.", "Learned potentials relaxed some other structures of this formula and put them higher, and DFT didn't calculate them, so one may still be lower.", "The magnetic order is undecided, since the lowest states are too close to rank with confidence. DFT often gives a metal weak moments that the real one lacks, so this one's may not be real."]}, "run_times": {"this_property": ["r²SCAN single point with band energies (4 atoms, 3,388 k-points, bands at 135 k-points, spin-polarised): 27 s on 4 vCPUs (AMD EPYC).", "r²SCAN single point with band energies, 2 runs (4 atoms, 3,388 k-points, spin-polarised): 13 s (bands at 315 k-points) and 14 s (bands at 320 k-points) on 16 vCPUs (AMD EPYC).", "BoltzTraP2, band interpolation and Boltzmann transport, 2 runs (4 atoms, 10 bands): 15 s (135 irreducible k-points) and 15 s (315 irreducible k-points) on 4 vCPUs (AMD EPYC).", "Together these used 11 vCPU-minutes."]}}